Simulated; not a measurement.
{"material": "amorphous Si₅₀H₃₈C₁₂ at 1.749 g/cm³", "family": "covalent amorphous films", "design": {"base": "Si", "second": "H", "second_percent": 38, "third": "C", "third_percent": 12, "fourth": null, "fourth_percent": 0, "packing": 81}, "nominal_atomic_percent": {"C": 12.0, "H": 38.0, "Si": 50.0}, "method": "One cell of this glass, which learned potentials quenched from the melt and DFT then relaxed. One cell's values scatter about the glass's. Springs hindered gas molecules from forming while it was hot, and where there is Si they also hinder any O from bonding to C or H. The density is an input. So fast a quench leaves far more dangling bonds than a real film has, and the composition may really crystallise or unmix. VASP then calculated the cells in r²SCAN+rVV10 at one k-point, without spin. A cell counts as relaxed if no force is over 0.15 eV/Å. A learned potential proposes how the ions follow a strain or a field, and directions in which it slides are pinned. That can leave one cell's modulus a fifth too high. The moduli are Voigt's averages, an upper bound. Neighbours are counted within 0.4 Å of the sum of their covalent radii but not across four-membered rings, and their means are over the atoms other than hydrogen. The mean bond length averages each kind of bond's median, and leaves out bonds to hydrogen. The formation energy is from the elements' crystals and molecules, whose runs had their own cutoff and k-meshes, with no correction. The electrons' responses are plain r²SCAN's. The spectrum is of independent electrons on a finer mesh, with the empty bands raised by HSE06's shift. The index is at 633 nm, from ε∞ in a finite field, with that spectrum's dispersion. A defect's absorption can pull a cell's index below √ε∞.", "check_against_measurements": {"summary": "Against measurements on deposited films, at their measured densities, this method's mean error, and its root-mean-square error in a change, were: Young's modulus 15% high and 31% (9 cases, and 4 with no value); index 31% high and 76% (10 cases, and 7 with no value); dielectric constant κ 4% low and 23% (13 cases, and 1 with no value). Over amorphous materials of all sorts, they were 1% high and 2% for 50 bond lengths, and 1% high and 13% for 53 coordination numbers. The index did no better than predicting no change. No formation energy or thermal conductivity was compared.", "properties": {"Young's modulus": {"bar": "missed, with an error in a change of 31%, against a bar of 22% and 143% for predicting no change", "least_change_taken_as_resolved": "37%"}, "dielectric constant κ": {"bar": "missed, with an error in a change of 23%, against a bar of 15% and 40% for predicting no change", "least_change_taken_as_resolved": "27%"}, "mean bond length": {"bar": "missed, with an error in a change of 2.7% among films, against a bar of 2% and 22% for predicting no change", "least_change_taken_as_resolved": "4%"}, "mean coordination number": {"bar": "missed, with an error in a change of 13% (15% among films), against a bar of 10% and 69% for predicting no change", "least_change_taken_as_resolved": "17%"}}, "failed": {"refractive index": "an error in a change of 76%, against a bar of 3.5% and 18% for predicting no change"}}, "caution": "Some of these results are doubtful; see the notes after them.", "atoms_in_the_cell": {"C": 16, "H": 52, "Si": 68}, "density_g_per_cm3": 1.749, "youngs_modulus_gpa": 54.455, "mean_coordination": 3.929, "mean_bond_length_angstrom": 2.296, "formation_energy_ev_per_atom": 0.112, "pressure_gpa": -0.954, "bulk_modulus_gpa": 31.994, "shear_modulus_gpa": 22.385, "failures": [], "structure_from_the_learned_potential": {"cubic_cell_side_angstrom": 12.694, "positions_angstrom": {"C": [[10.945, 2.64, 6.639], [3.463, 3.75, 6.165], [9.437, 11.323, 9.253], [4.786, 7.777, 10.088], [9.104, 9.84, 9.203], [10.934, 5.211, 8.152], [11.056, 0.86, 10.518], [6.064, 9.768, 7.607], [4.959, 0.314, 6.857], [8.213, 12.207, 9.044], [9.921, 2.893, 7.728], [0.349, 6.301, 5.228], [0.896, 6.324, 3.776], [7.165, 4.964, 6.889], [3.893, 7.186, 6.426], [10.373, 3.935, 8.732]], "H": [[11.132, 3.499, 9.388], [12.476, 5.375, 5.367], [10.158, 11.541, 8.449], [0.241, 4.911, 10.707], [0.257, 6.954, 3.154], [6.389, 8.736, 7.488], [8.6, 6.667, 9.707], [5.229, 11.781, 9.776], [7.424, 11.945, 9.749], [4.479, 3.828, 5.778], [5.189, 12.129, 6.26], [1.124, 6.748, 8.103], [9.72, 1.962, 8.266], [10.233, 5.664, 7.453], [7.809, 12.087, 8.035], [7.854, 4.944, 7.733], [4.667, 6.863, 9.504], [3.426, 4.134, 7.184], [8.658, 9.57, 8.245], [0.781, 5.331, 3.338], [3.92, 0.279, 7.181], [10.961, 6.228, 3.595], [5.13, 1.21, 6.261], [8.975, 3.187, 7.272], [0.863, 3.215, 7.435], [2.788, 4.327, 5.532], [5.852, 7.987, 10.192], [5.028, 9.877, 7.297], [8.393, 9.56, 9.987], [1.051, 3.568, 4.036], [3.014, 9.661, 8.39], [11.127, 5.941, 8.941], [8.946, 7.469, 7.159], [4.448, 6.278, 6.19], [4.328, 8.601, 9.543], [9.535, 4.166, 9.389], [4.023, 2.196, 8.755], [3.156, 2.706, 6.161], [11.877, 5.039, 7.634], [6.685, 10.412, 6.983], [6.502, 5.821, 7.021], [6.564, 4.054, 6.912], [4.432, 7.723, 7.201], [10.572, 1.844, 5.99], [8.445, 0.569, 9.19], [9.994, 9.217, 9.323], [6.163, 10.069, 8.646], [1.156, 6.237, 5.957], [5.61, 0.329, 7.728], [2.927, 6.892, 6.833], [11.07, 3.523, 6.003], [7.856, 2.825, 10.18]], "Si": [[9.882, 4.371, 11.934], [3.752, 8.23, 4.862], [1.96, 8.304, 1.428], [1.551, 1.506, 10.697], [3.982, 7.57, 11.77], [11.425, 5.661, 0.408], [6.537, 6.026, 3.554], [5.083, 5.783, 0.123], [3.876, 9.384, 0.603], [0.249, 2.375, 3.654], [12.678, 8.246, 10.585], [4.501, 5.289, 2.502], [12.45, 0.927, 9.296], [10.02, 1.903, 1.071], [0.721, 11.5, 8.961], [2.175, 12.178, 4.369], [11.858, 7.711, 5.887], [0.296, 7.993, 8.14], [1.681, 7.203, 12.003], [3.372, 11.466, 12.391], [10.859, 7.615, 11.978], [0.144, 9.64, 2.198], [10.486, 5.362, 2.483], [1.526, 11.895, 11.15], [4.919, 3.677, 11.577], [8.966, 6.441, 11.142], [9.406, 10.903, 0.175], [5.949, 11.765, 3.209], [12.554, 9.623, 4.596], [6.388, 0.766, 12.338], [0.508, 0.769, 5.391], [7.158, 0.475, 1.799], [11.66, 11.905, 4.568], [0.993, 1.342, 1.669], [7.295, 6.889, 0.02], [7.757, 11.31, 4.674], [4.862, 2.887, 2.813], [3.152, 0.547, 1.242], [9.351, 12.526, 1.881], [10.393, 11.855, 10.796], [12.369, 10.558, 10.837], [4.68, 2.154, 0.614], [11.069, 2.216, 11.725], [5.977, 8.306, 3.928], [3.795, 2.016, 10.217], [8.201, 9.015, 4.518], [9.386, 7.292, 5.743], [7.075, 2.773, 11.455], [1.727, 9.839, 7.662], [7.182, 2.686, 2.642], [12.623, 2.064, 7.263], [8.062, 5.14, 5.233], [0.42, 11.944, 2.661], [8.327, 6.243, 2.034], [8.835, 2.809, 4.304], [5.701, 9.716, 2.037], [0.721, 5.012, 12.126], [9.462, 0.126, 4.24], [4.787, 12.607, 10.934], [2.666, 6.894, 3.226], [8.255, 3.439, 0.647], [7.565, 9.285, 0.681], [0.587, 2.654, 12.436], [10.805, 9.225, 1.03], [4.082, 0.518, 3.384], [10.749, 3.095, 2.967], [2.123, 10.002, 5.341], [9.002, 8.505, 2.357]]}}, "structure_relaxed_by_dft": {"cubic_cell_side_angstrom": 12.694, "positions_angstrom": {"C": [[10.996, 2.69, 6.636], [3.471, 3.74, 6.143], [9.422, 11.32, 9.275], [4.813, 7.775, 10.09], [9.11, 9.829, 9.218], [10.887, 5.199, 8.203], [11.044, 0.874, 10.544], [6.093, 9.743, 7.541], [4.98, 0.308, 6.835], [8.19, 12.185, 9.019], [9.928, 2.879, 7.7], [0.35, 6.288, 5.244], [0.868, 6.308, 3.782], [7.146, 4.956, 6.965], [3.867, 7.165, 6.418], [10.338, 3.898, 8.747]], "H": [[11.103, 3.449, 9.394], [12.502, 5.346, 5.416], [10.172, 11.546, 8.495], [0.225, 4.879, 10.706], [0.238, 6.972, 3.18], [6.418, 8.702, 7.489], [8.586, 6.629, 9.733], [5.175, 11.753, 9.779], [7.379, 11.903, 9.697], [4.491, 3.827, 5.762], [5.21, 12.151, 6.193], [1.098, 6.691, 8.114], [9.736, 1.924, 8.203], [10.194, 5.643, 7.482], [7.822, 12.06, 7.994], [7.852, 4.926, 7.799], [4.701, 6.851, 9.511], [3.433, 4.084, 7.177], [8.676, 9.551, 8.252], [0.719, 5.319, 3.33], [3.936, 0.251, 7.155], [10.915, 6.273, 3.646], [5.139, 1.236, 6.282], [8.982, 3.176, 7.23], [0.91, 3.229, 7.483], [2.803, 4.348, 5.53], [5.882, 7.982, 10.207], [5.069, 9.839, 7.179], [8.389, 9.542, 9.995], [1.156, 3.574, 4.046], [3.026, 9.604, 8.375], [11.036, 5.931, 9.004], [8.914, 7.464, 7.193], [4.428, 6.261, 6.16], [4.362, 8.596, 9.526], [9.48, 4.096, 9.396], [4.054, 2.179, 8.759], [3.153, 2.697, 6.093], [11.852, 5.055, 7.709], [6.751, 10.353, 6.923], [6.489, 5.82, 7.119], [6.535, 4.048, 6.997], [4.42, 7.702, 7.19], [10.665, 1.92, 5.932], [8.398, 0.554, 9.178], [10.009, 9.216, 9.356], [6.148, 10.09, 8.572], [1.176, 6.265, 5.96], [5.626, 0.289, 7.714], [2.911, 6.857, 6.847], [11.138, 3.603, 6.043], [7.84, 2.948, 10.19]], "Si": [[9.933, 4.385, 11.986], [3.694, 8.22, 4.856], [1.924, 8.307, 1.414], [1.555, 1.484, 10.714], [3.968, 7.592, 11.759], [11.473, 5.705, 0.431], [6.537, 6.024, 3.568], [5.062, 5.812, 0.133], [3.844, 9.377, 0.601], [0.319, 2.399, 3.67], [12.67, 8.277, 10.578], [4.493, 5.297, 2.513], [12.455, 0.925, 9.319], [10.032, 1.962, 1.118], [0.725, 11.477, 8.995], [2.164, 12.196, 4.369], [11.848, 7.698, 5.908], [0.295, 7.96, 8.15], [1.671, 7.213, 11.98], [3.36, 11.459, 12.407], [10.858, 7.629, 11.98], [0.12, 9.646, 2.206], [10.505, 5.417, 2.495], [1.526, 11.869, 11.153], [4.885, 3.718, 11.556], [8.983, 6.422, 11.162], [9.427, 10.942, 0.194], [5.928, 11.774, 3.084], [12.521, 9.621, 4.613], [6.42, 0.789, 12.27], [0.532, 0.81, 5.427], [7.169, 0.479, 1.722], [11.697, 11.934, 4.593], [0.997, 1.36, 1.669], [7.301, 6.893, 0.031], [7.891, 11.263, 4.36], [4.86, 2.88, 2.767], [3.15, 0.571, 1.21], [9.356, 12.559, 1.926], [10.359, 11.888, 10.826], [12.33, 10.582, 10.884], [4.697, 2.153, 0.56], [11.1, 2.216, 11.759], [5.93, 8.303, 3.914], [3.783, 2.006, 10.215], [8.159, 8.954, 4.529], [9.382, 7.279, 5.781], [7.049, 2.835, 11.453], [1.72, 9.818, 7.685], [7.178, 2.663, 2.62], [12.653, 2.09, 7.305], [8.021, 5.15, 5.293], [0.403, 11.966, 2.646], [8.317, 6.209, 2.041], [8.867, 2.872, 4.25], [5.681, 9.684, 2.001], [0.744, 5.011, 12.118], [9.514, 0.186, 4.282], [4.785, 12.599, 10.944], [2.636, 6.873, 3.201], [8.24, 3.451, 0.657], [7.558, 9.317, 0.645], [0.613, 2.665, 12.438], [10.772, 9.224, 1.049], [4.058, 0.535, 3.364], [10.832, 3.145, 2.981], [2.094, 10.016, 5.351], [8.942, 8.5, 2.343]]}}, "notes_on_the_results": {"known_limit": "A later test found that the cells of amorphous Si₅₀H₃₈C₁₂ at 1.749 g/cm³ (a packing of 81) have partly unmixed. On average, Si is 93% of the atoms in a cell's richer half and 20% in the other, where a random mix would give about 57% and 43%. The means over the cells may therefore depend on their size, and needn't be a uniform film's. "}, "run_times": ["melt and quenches on learned NEPs in LAMMPS, and an anneal on PET-MAD-S 1.6, 6 runs (136 to 138 atoms): 4,383 to 6,605 s each on 4 vCPUs (AMD EPYC, Intel Xeon).", "r²SCAN+rVV10 relaxation in VASP, 4 runs (136 to 138 atoms): 490 to 1,018 s each on 16 vCPUs (AMD EPYC).", "r²SCAN response to a field in VASP, with no result: 166 s on 16 vCPUs (AMD EPYC).", "r²SCAN+rVV10 elastic constants in VASP, 4 runs (136 to 138 atoms): 862 to 1,173 s each on 16 vCPUs (AMD EPYC, Intel Xeon).", "HSE06 levels in VASP, 3 runs (136 to 138 atoms): 111 to 164 s each on 16 vCPUs (AMD EPYC).", "r²SCAN optical spectrum in VASP, 3 runs (136 to 138 atoms): 745 to 926 s each on 16 vCPUs (AMD EPYC).", "r²SCAN response to a field in VASP, 2 runs (136 to 138 atoms): 2,534 to 2,634 s each on 16 vCPUs (AMD EPYC).", "r²SCAN+rVV10 force constants in VASP, 2 runs (136 to 138 atoms): 581 to 1,079 s each on 16 vCPUs (AMD EPYC, Intel Xeon)."]}